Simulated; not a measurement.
{"formula": "KLiSnCl6", "space_group": "P-31c", "property": "effective masses", "method": {"name": "r²SCAN+rVV10 without spin–orbit coupling or phonons, as the bare bands' conductivity masses, averaged over each edge's carriers at 300 K", "program": "The DFT code and BoltzTraP2 26.3.1", "known_error": "We have no test on bands as narrow as its holes', whose masses depend strongly on the functional, and whose real carriers often hop as small polarons, while in our tests the electrons' masses of 12 semiconductors were 8% off HSE06's."}, "notes": ["A carrier's mass is the harmonic mean over directions.", "The distance to the next band is the least at one k-point, among the states within 0.1 eV of the edge.", "A density-of-states mass gives the effective density of states at 300 K, and can lie under the conductivity mass where a band isn't parabolic.", "Coordinates of k are in the reciprocal axes of the conventional cell.", "The remaining notes are on the crystal's structure and ground state.", "The gap of a halide in r²SCAN+rVV10 is typically 25 to 35% too narrow, by our tests."], "values": {"electron_mass_mₑ": 1.9, "electron_masses_by_direction_mₑ": {"in the ab plane": 1.8, "along c": 2.5}, "electron_density_of_states_mass_mₑ": 1.6, "effective_density_of_conduction_states_at_300_K_per_cm3": 5e+19, "conduction_bottom_at": "Γ", "distance_to_the_next_conduction_band_eV": 0.0, "hole_mass_mₑ": 12, "hole_masses_by_direction_mₑ": {"in the ab plane": 9.7, "along c": 22}, "hole_density_of_states_mass_mₑ": 23, "effective_density_of_valence_states_at_300_K_per_cm3": 2.8e+21, "valence_top_at": "near k = (0.14, 0.14, 0.44)", "distance_to_the_next_valence_band_eV": 0.0}, "structure": {"cell": {"a": 6.479, "c": 13.436}, "sites": [["K", "2b", 0, 0, 0], ["Li", "2c", "1/3", "2/3", 0.25], ["Sn", "2d", "2/3", "1/3", 0.25], ["Cl", "12i", 0.0112, 0.3732, 0.6448]], "relaxed_in": "r²SCAN+rVV10", "starting_structure": "a calculated one from the Alexandria database"}, "ground_state": {"method": "r²SCAN+rVV10", "program": "dft", "energy_above_hull_meV_per_atom": 29, "magnetic_order": "none"}, "run_times": {"this_property": ["r²SCAN+rVV10 single point with band energies, 5 runs (18 atoms, 32 k-points): from 7 s (bands at 20 k-points) to 42 s (bands at 320 k-points) on 16 vCPUs (Intel Xeon), summing to 1.9 min.", "r²SCAN+rVV10 single point with band energies (18 atoms, 32 k-points, bands at 1 k-point): 16 s on 4 vCPUs (Intel Xeon).", "BoltzTraP2, band interpolation and Boltzmann transport (18 atoms, 13 bands, 339 irreducible k-points): 6 s on 4 vCPUs (AMD EPYC).", "Together these used 32 vCPU-minutes."]}}